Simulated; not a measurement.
{"formula": "WP2O7", "space_group": "Pa-3", "property": "effective masses", "method": {"name": "r²SCAN+U without spin–orbit coupling or phonons, as the bare bands' conductivity masses, averaged over each edge's carriers at 300 K", "program": "The DFT code and BoltzTraP2 26.3.1"}, "notes": ["The distance to the next band is the least at one k-point, among the states within 0.1 eV of the edge.", "The masses are averaged over magnetic domains.", "Spin–orbit coupling on its heavy atoms can change the masses markedly.", "The moments are held in their order, which a real crystal may have lost at 300 K. Another order, even of nearly the same energy, can halve or double a heavy mass.", "These masses can depend strongly on the U, and with the same U two codes differed by a quarter in one of our tests. Real carriers in such a crystal may hop as small polarons, which are left out.", "Coordinates of k are in the reciprocal axes of the conventional cell.", "The remaining notes are on the crystal's structure and ground state.", "A real form can lie above another if it is made at high pressure or temperature. DFT can also misrank two forms, as r²SCAN puts rutile above anatase, and hcp Co above bcc.", "The gap in r²SCAN+U may be too narrow, but a U on Mo or W can also open a gap in a crystal that is really a metal.", "The magnetic orders were compared without spin–orbit coupling, which is strong on W, and can change which is lowest.", "r²SCAN+U can choose the wrong magnetic order, or give one to a crystal that really has none."], "caution": "Some of these results are doubtful; see the notes after them.", "values": {"electron_mass_mₑ": 3.3, "electron_density_of_states_mass_mₑ": 2.9, "effective_density_of_conduction_states_at_300_K_per_cm3": 1.3e+20, "conduction_bottom_at": "Γ", "distance_to_the_next_conduction_band_of_its_spin_eV": 0.11, "hole_mass_mₑ": 4.8, "hole_density_of_states_mass_mₑ": 9.2, "effective_density_of_valence_states_at_300_K_per_cm3": 7.1e+20, "valence_top_at": "near k = (0.49, 0, 0.22)", "distance_to_the_next_valence_band_of_its_spin_eV": 0.0}, "structure": {"cell": {"a": 8.292}, "sites": [["W", "4a", 0, 0, 0], ["P", "8c", 0.39, 0.39, 0.39], ["O", "4b", 0.5, 0.5, 0.5], ["O", "24d", 0.0547, 0.7183, 0.4094]], "relaxed_in": "r²SCAN+U (U = 3 eV on W)", "starting_structure": "a calculated one from the Materials Project"}, "ground_state": {"method": "r²SCAN+U", "program": "dft", "energy_above_hull_meV_per_atom": 38, "magnetic_order": "antiferromagnetic"}, "notes_on_the_results": {"notes": ["HSE06 puts the valence top at X, so the holes' masses may differ from these.", "A check of the slopes at some points suggests that the interpolation makes the holes about 8% too light.", "The remaining notes are on the crystal's structure and ground state.", "The crystal lies 38 meV per atom above another structure of this formula, one from the Materials Project in space group P2_1."], "on_the_method": {"known_error": "We have no test on magnets or on bands as narrow as its electrons' and holes', whose masses depend strongly on the functional and the U, and whose real carriers often hop as small polarons."}}, "run_times": {"this_property": ["r²SCAN+U single point with band energies, 7 runs (40 atoms, 5×5×5 k-mesh, spin-polarised): from 49 s (bands at 1 k-point) to 2.7 min (bands at 320 k-points) on 16 vCPUs (AMD EPYC), summing to 13 min.", "BoltzTraP2, band interpolation and Boltzmann transport (40 atoms, 12 bands, 785 irreducible k-points): 31 s on 4 vCPUs (AMD EPYC).", "Together these used 3.6 vCPU-hours."]}}